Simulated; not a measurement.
{"material": "amorphous Hf₀.₇Al₀.₃O₁.₈₅ on monolayer MoS₂", "family": "amorphous insulators on monolayer channels", "design": {"channel": "MoS2", "host": "Hf", "guest": "Al", "share": 0.3, "nitrogen": 0}, "what": "one periodic stack of amorphous Hf₀.₇Al₀.₃O₁.₈₅ and monolayer MoS₂, with two interfaces", "formula": "Al12Hf28Mo12H8O78S24", "method": "A stack is periodic, with one perfect trigonal prismatic sheet of 12 formula units between the two faces of a film of the insulator. The film was melted and quenched alone by the learned potential PET-MAD, with every mass set to 25 u, and four hydrogens on each face, which extra anions balance (two H₂O in an oxide). Restraints kept it within 21 Å, the anions apart, and each hydrogen on an anion near its face. That potential, with D3's dispersion, laid the sheet on the film and set the stack's height. Then r²SCAN+rVV10 relaxed its atoms for up to about eight steps at Γ, and r²SCAN at one other k-point lined up the sheet and the film's middle by the potentials at their atoms. The insulator's edges are medians over 6 cells of the glass alone, which PET-MAD quenched and r²SCAN relaxed. They are from PBE0 with 1/ε∞ of exact exchange, in one snapshot of PET-MAD's zero-point and 300 K vibrations. The sheet is cut from the 2H crystal, as r²SCAN+rVV10 relaxes that. Its edges are the free sheet's in HSE06, each moved as spin–orbit coupling moves r²SCAN's. The code is our DFT code, but for the crystal, the spin–orbit shifts and the glass's ε∞, which are VASP's.", "check_against_measurements": {"summary": "This method failed its check, against 20 barriers for holes by photoemission on MoS₂ and WS₂ of one or more layers. A change of insulator was 1.31 eV off (root mean square), where 0.5 was allowed and predicting no change gives 1.28. The values were 1.0 eV off, and the worst, one each of TiO₂ and ZnO, 2.5 eV. Three changes of channel on silica were 0.95 eV off, against 0.57. Six conduction edges by internal photoemission were from 0.4 eV too low to 1.4 eV too high. These figures are from before hydrogen was tethered to the anions in the melt. The channel's gap, which the barrier for electrons subtracts, is unchecked, as are the density, the permittivity and the bonds.", "properties": {}}, "caveats": ["The barriers rest on the dipoles of the film's faces, which the potential and the assumed amount of hydrogen set, and the standard errors leave that out. The potential feels no long-range field, and nothing keeps a film unpolarised. So a stack's barriers are for the film's middle, between faces whose own can differ by 2 eV. An insulator that is grown on a sheet may meet it quite differently, and its screening of the sheet's gap isn't included.", "A stack has a gap if r²SCAN gives it over 0.3 eV at its one k-point. The others are averaged in, and the mean is unsound if they are the majority.", "By our own rule, a cell is partly crystallised if its cations' strongest Bragg peak is over half a perfect crystal's. Glassy ones have 0.15 to 0.4 of it, and some lie between.", "The hybrid's gaps of these glasses can miss those of real films by about 2 eV either way. Silica's is 9.9 eV against a measured 8.9 (Afanas'ev and Stesmans, 2000).", "The quick quench leaves defects in some films, such as molecules of water, or silicon with under four anions."], "against_photoemission": "This very pair wasn't compared. In the check's Hf₀.₆₄Al₀.₃₆O₁.₈₂ on multilayer MoS₂, the barrier for holes is 0.34 eV below one group's measured value. This design may miss by another amount.", "this_stack": {"electron_barrier_ev": 1.912, "hole_barrier_ev": 2.376, "r2scan_gap_at_one_k_point_ev": 2.106}, "mean_of_all_stacks": {"electron_barrier_ev": 2.3, "hole_barrier_ev": 1.988, "percent_with_a_gap": 100.0}, "partly_crystallised": false, "strongest_bragg_peak_of_the_cations": 0.227, "closest_pair_across_without_hydrogen": {"atoms": "S–O", "angstrom": 2.86}, "hydrogens_on_no_anion": 0, "oxygens_with_two_or_more_hydrogens": 0, "quench_ps": 14.1, "structure_from_learned_potential": {"lattice_angstrom": [[11.0, 0.0, 0.0], [-5.5, 9.526, 0.0], [0.0, 0.0, 23.479]], "sites_fractional": [["Mo", 0.1492, 0.6443, 0.0725], ["S", 0.816, 0.3107, 0.0064], ["S", 0.8157, 0.3113, 0.1388], ["Mo", 0.3151, 0.9766, 0.073], ["S", 0.9827, 0.6447, 0.0064], ["S", 0.9831, 0.6442, 0.1389], ["Mo", 0.1466, 0.1418, 0.0745], ["S", 0.8161, 0.8123, 0.007], ["S", 0.8141, 0.8107, 0.1388], ["Mo", 0.3147, 0.4772, 0.0724], ["S", 0.9826, 0.1444, 0.0073], ["S", 0.9803, 0.1444, 0.1399], ["Mo", 0.4821, 0.8121, 0.0712], ["S", 0.1484, 0.4772, 0.0062], ["S", 0.1495, 0.4787, 0.1388], ["Mo", 0.4814, 0.3092, 0.0733], ["S", 0.1485, 0.9773, 0.0074], ["S", 0.149, 0.9761, 0.1403], ["Mo", 0.6481, 0.6446, 0.0719], ["S", 0.3122, 0.3058, 0.0089], ["S", 0.3151, 0.3109, 0.1396], ["Mo", 0.8152, 0.9784, 0.073], ["S", 0.4811, 0.6434, 0.0051], ["S", 0.4819, 0.6476, 0.137], ["Mo", 0.6488, 0.1438, 0.0725], ["S", 0.3145, 0.8112, 0.006], ["S", 0.3162, 0.8105, 0.1384], ["Mo", 0.8165, 0.4776, 0.0724], ["S", 0.4812, 0.1435, 0.0065], ["S", 0.4819, 0.1432, 0.1392], ["Mo", 0.9823, 0.8108, 0.0733], ["S", 0.648, 0.4762, 0.0064], ["S", 0.6498, 0.4787, 0.1381], ["Mo", 0.9823, 0.3111, 0.073], ["S", 0.6501, 0.979, 0.0057], ["S", 0.6475, 0.977, 0.1386], ["O", 0.3529, 0.9319, 0.8683], ["Hf", 0.3164, 0.9617, 0.7064], ["O", 0.4712, 0.5131, 0.2441], ["Hf", 0.5774, 0.6023, 0.6227], ["O", 0.2097, 0.9809, 0.3292], ["Hf", 0.2973, 0.5839, 0.3932], ["O", 0.6348, 0.2755, 0.6233], ["O", 0.0309, 0.1245, 0.5219], ["O", 0.1593, 0.636, 0.4977], ["O", 0.653, 0.8843, 0.7691], ["Hf", 0.6436, 0.8445, 0.4795], ["O", 0.8629, 0.214, 0.5982], ["O", 0.8121, 0.871, 0.5489], ["O", 0.2223, 0.2473, 0.4011], ["O", 0.6308, 0.7797, 0.3845], ["O", 0.4676, 0.2568, 0.8254], ["Hf", 0.4721, 0.7321, 0.7533], ["Hf", 0.038, 0.2788, 0.7842], ["Hf", 0.831, 0.961, 0.7294], ["O", 0.4621, 0.5484, 0.7779], ["O", 0.3993, 0.1737, 0.7101], ["O", 0.7254, 0.9803, 0.6527], ["O", 0.3646, 0.471, 0.5861], ["Al", 0.2813, 0.0428, 0.5395], ["O", 0.8788, 0.8139, 0.7567], ["O", 0.3286, 0.769, 0.5818], ["Al", 0.4692, 0.2536, 0.643], ["Hf", 0.0322, 0.9202, 0.8204], ["Hf", 0.8572, 0.9259, 0.3569], ["Hf", 0.9049, 0.0493, 0.5962], ["Hf", 0.4792, 0.3739, 0.7556], ["Hf", 0.3223, 0.489, 0.8477], ["O", 0.039, 0.6615, 0.3821], ["O", 0.0238, 0.9181, 0.4148], ["Hf", 0.5276, 0.8749, 0.6086], ["O", 0.4129, 0.512, 0.3621], ["Al", 0.2815, 0.7825, 0.8275], ["O", 0.8954, 0.3406, 0.8028], ["O", 0.1034, 0.6722, 0.8282], ["O", 0.1372, 0.9039, 0.7505], ["O", 0.7931, 0.4552, 0.4176], ["O", 0.1178, 0.4265, 0.8546], ["O", 0.9231, 0.6565, 0.4955], ["O", 0.9697, 0.0646, 0.796], ["O", 0.7106, 0.6786, 0.4628], ["Al", 0.3723, 0.2623, 0.4344], ["Hf", 0.0454, 0.2287, 0.4448], ["Al", 0.4688, 0.4357, 0.3073], ["Hf", 0.9897, 0.5164, 0.4507], ["O", 0.4899, 0.715, 0.6674], ["O", 0.9696, 0.9687, 0.6597], ["O", 0.6104, 0.2462, 0.4914], ["O", 0.0972, 0.4423, 0.4037], ["O", 0.1082, 0.8952, 0.5409], ["O", 0.1854, 0.0598, 0.8691], ["Al", 0.9995, 0.4978, 0.8432], ["O", 0.5395, 0.7218, 0.5565], ["O", 0.379, 0.6941, 0.8361], ["O", 0.9114, 0.7786, 0.8766], ["Al", 0.3895, 0.1013, 0.3327], ["O", 0.6398, 0.1635, 0.7528], ["O", 0.5039, 0.0458, 0.3127], ["Hf", 0.232, 0.276, 0.5601], ["Hf", 0.1501, 0.1649, 0.3191], ["Hf", 0.7029, 0.4851, 0.4921], ["O", 0.2459, 0.3001, 0.8027], ["O", 0.3843, 0.9836, 0.5124], ["O", 0.3242, 0.1601, 0.5988], ["Hf", 0.1149, 0.7144, 0.5743], ["Al", 0.4945, 0.0793, 0.4584], ["Hf", 0.8327, 0.5533, 0.3406], ["O", 0.0967, 0.2341, 0.6233], ["O", 0.3492, 0.8271, 0.7536], ["O", 0.1285, 0.5288, 0.5983], ["O", 0.4251, 0.1445, 0.4063], ["O", 0.7523, 0.7087, 0.6634], ["Al", 0.3152, 0.2308, 0.8596], ["O", 0.8941, 0.7563, 0.3328], ["O", 0.2933, 0.1824, 0.4981], ["O", 0.8347, 0.9688, 0.4461], ["O", 0.5691, 0.9781, 0.4296], ["O", 0.8392, 0.4753, 0.873], ["O", 0.1436, 0.4254, 0.7263], ["O", 0.6685, 0.5099, 0.5749], ["O", 0.9863, 0.9995, 0.2899], ["O", 0.3486, 0.7447, 0.3456], ["Al", 0.5819, 0.5941, 0.4025], ["O", 0.6718, 0.4382, 0.7645], ["O", 0.3824, 0.2508, 0.309], ["O", 0.8447, 0.4588, 0.2748], ["O", 0.6359, 0.5208, 0.3433], ["O", 0.3726, 0.3873, 0.8998], ["Hf", 0.3112, 0.5941, 0.539], ["Hf", 0.5381, 0.9081, 0.3484], ["O", 0.6543, 0.9986, 0.539], ["O", 0.8419, 0.4288, 0.5418], ["Hf", 0.7595, 0.2195, 0.5277], ["O", 0.4219, 0.6698, 0.4609], ["O", 0.7171, 0.9545, 0.3028], ["Hf", 0.6849, 0.294, 0.8192], ["O", 0.1848, 0.3273, 0.2743], ["O", 0.2043, 0.3936, 0.4977], ["Al", 0.7923, 0.4574, 0.6137], ["O", 0.4962, 0.4186, 0.6677], ["O", 0.9014, 0.1797, 0.7138], ["O", 0.517, 0.4321, 0.4479], ["O", 0.496, 0.0086, 0.656], ["O", 0.1738, 0.8497, 0.6464], ["O", 0.6323, 0.1593, 0.8812], ["O", 0.8649, 0.3906, 0.6691], ["O", 0.9002, 0.2857, 0.4676], ["Hf", 0.9637, 0.7922, 0.6828], ["Hf", 0.9334, 0.8462, 0.4906], ["Hf", 0.0385, 0.3747, 0.654], ["O", 0.9766, 0.144, 0.3676], ["Hf", 0.7132, 0.173, 0.6792], ["O", 0.9372, 0.6366, 0.6239], ["Al", 0.0717, 0.8347, 0.3622], ["H", 0.8619, 0.4302, 0.2385], ["H", 0.2489, 0.3849, 0.2448], ["H", 0.5364, 0.522, 0.2151], ["H", 0.762, 0.0242, 0.2735], ["H", 0.8404, 0.5637, 0.8783], ["H", 0.9123, 0.7993, 0.9165], ["H", 0.5412, 0.0733, 0.8824], ["H", 0.2965, 0.9729, 0.8793]]}, "structure_after_r2scan": {"lattice_angstrom": [[11.0, 0.0, 0.0], [-5.5, 9.526, 0.0], [0.0, 0.0, 23.479]], "sites_fractional": [["Mo", 0.0695, 0.599, 0.0708], ["S", 0.7369, 0.2656, 0.0042], ["S", 0.7356, 0.2653, 0.1375], ["Mo", 0.2358, 0.9318, 0.0704], ["S", 0.9031, 0.5997, 0.0045], ["S", 0.9027, 0.5984, 0.1375], ["Mo", 0.0678, 0.0976, 0.072], ["S", 0.7361, 0.7655, 0.0042], ["S", 0.7338, 0.7637, 0.1371], ["Mo", 0.2353, 0.4313, 0.0702], ["S", 0.9025, 0.0983, 0.0045], ["S", 0.9006, 0.0978, 0.138], ["Mo", 0.4021, 0.7655, 0.0695], ["S", 0.068, 0.4316, 0.0041], ["S", 0.0696, 0.4321, 0.1372], ["Mo", 0.4026, 0.265, 0.0704], ["S", 0.0684, 0.9324, 0.0049], ["S", 0.0696, 0.931, 0.1379], ["Mo", 0.5685, 0.5973, 0.0698], ["S", 0.2325, 0.2617, 0.0052], ["S", 0.2364, 0.2656, 0.1376], ["Mo", 0.7349, 0.9317, 0.0708], ["S", 0.4013, 0.5977, 0.0029], ["S", 0.4021, 0.5993, 0.1357], ["Mo", 0.5693, 0.0989, 0.0703], ["S", 0.2347, 0.7651, 0.0034], ["S", 0.2367, 0.7657, 0.1369], ["Mo", 0.7365, 0.4318, 0.0705], ["S", 0.4027, 0.0989, 0.0036], ["S", 0.4025, 0.0984, 0.137], ["Mo", 0.9022, 0.7652, 0.0714], ["S", 0.5704, 0.4307, 0.0036], ["S", 0.5699, 0.4315, 0.1364], ["Mo", 0.9022, 0.2649, 0.071], ["S", 0.5698, 0.9329, 0.0034], ["S", 0.5677, 0.9313, 0.1368], ["O", 0.3724, 0.943, 0.8688], ["Hf", 0.3403, 0.9738, 0.706], ["O", 0.5058, 0.5368, 0.2433], ["Hf", 0.6004, 0.6146, 0.6252], ["O", 0.2325, 0.9937, 0.3289], ["Hf", 0.3119, 0.6033, 0.4037], ["O", 0.6573, 0.2933, 0.626], ["O", 0.0541, 0.1457, 0.5207], ["O", 0.1974, 0.6439, 0.4871], ["O", 0.6788, 0.8966, 0.769], ["Hf", 0.6751, 0.8599, 0.4826], ["O", 0.8854, 0.2291, 0.5989], ["O", 0.8406, 0.8857, 0.5471], ["O", 0.2435, 0.2513, 0.4022], ["O", 0.6572, 0.7956, 0.385], ["O", 0.4917, 0.2706, 0.8278], ["Hf", 0.4965, 0.7449, 0.7555], ["Hf", 0.0652, 0.2948, 0.7828], ["Hf", 0.8567, 0.9773, 0.7289], ["O", 0.4885, 0.5633, 0.7812], ["O", 0.4207, 0.1849, 0.712], ["O", 0.7503, 0.9943, 0.6528], ["O", 0.3864, 0.4821, 0.5873], ["Al", 0.3065, 0.0571, 0.5416], ["O", 0.9035, 0.8296, 0.7555], ["O", 0.3531, 0.7792, 0.5806], ["Al", 0.4904, 0.2676, 0.6454], ["Hf", 0.0553, 0.9334, 0.8194], ["Hf", 0.8786, 0.9356, 0.356], ["Hf", 0.9274, 0.0636, 0.5952], ["Hf", 0.5001, 0.3864, 0.7579], ["Hf", 0.347, 0.5024, 0.8508], ["O", 0.0518, 0.6664, 0.3787], ["O", 0.0437, 0.9216, 0.4116], ["Hf", 0.5515, 0.8875, 0.6105], ["O", 0.4222, 0.5292, 0.3682], ["Al", 0.304, 0.7949, 0.8274], ["O", 0.9202, 0.3534, 0.8021], ["O", 0.1256, 0.6844, 0.827], ["O", 0.1613, 0.9169, 0.7493], ["O", 0.8093, 0.467, 0.4183], ["O", 0.1429, 0.4413, 0.8538], ["O", 0.9581, 0.6692, 0.4963], ["O", 0.9982, 0.0811, 0.7945], ["O", 0.7386, 0.6898, 0.4627], ["Al", 0.3961, 0.2733, 0.435], ["Hf", 0.069, 0.2467, 0.4427], ["Al", 0.4574, 0.4463, 0.3068], ["Hf", 0.0093, 0.5281, 0.4474], ["O", 0.5125, 0.7282, 0.6696], ["O", 0.9923, 0.982, 0.6584], ["O", 0.6316, 0.2578, 0.4926], ["O", 0.1135, 0.4473, 0.4008], ["O", 0.1329, 0.9108, 0.5401], ["O", 0.2071, 0.0703, 0.8689], ["Al", 0.0232, 0.5098, 0.8424], ["O", 0.5688, 0.7363, 0.5601], ["O", 0.401, 0.707, 0.8376], ["O", 0.9323, 0.7909, 0.8755], ["Al", 0.4155, 0.1138, 0.3336], ["O", 0.6648, 0.1763, 0.7531], ["O", 0.5281, 0.0559, 0.3145], ["Hf", 0.2544, 0.2892, 0.5587], ["Hf", 0.1766, 0.1683, 0.3215], ["Hf", 0.7226, 0.496, 0.493], ["O", 0.2737, 0.3163, 0.8039], ["O", 0.4083, 0.9959, 0.5147], ["O", 0.3467, 0.1761, 0.6001], ["Hf", 0.1393, 0.7276, 0.5726], ["Al", 0.517, 0.0905, 0.4601], ["Hf", 0.8322, 0.5595, 0.3409], ["O", 0.1187, 0.2473, 0.622], ["O", 0.3738, 0.8405, 0.7539], ["O", 0.1489, 0.5404, 0.5931], ["O", 0.4461, 0.1525, 0.4078], ["O", 0.7781, 0.7208, 0.6632], ["Al", 0.3376, 0.2421, 0.8615], ["O", 0.9121, 0.7662, 0.3286], ["O", 0.3177, 0.1938, 0.4989], ["O", 0.8623, 0.9795, 0.4452], ["O", 0.5975, 0.9952, 0.432], ["O", 0.8634, 0.4869, 0.873], ["O", 0.1705, 0.4404, 0.7243], ["O", 0.6918, 0.5254, 0.5759], ["O", 0.0103, 0.0144, 0.2881], ["O", 0.3684, 0.7641, 0.3553], ["Al", 0.5935, 0.6069, 0.4054], ["O", 0.6933, 0.4482, 0.7652], ["O", 0.409, 0.2638, 0.3122], ["O", 0.8315, 0.4471, 0.2791], ["O", 0.6413, 0.5347, 0.3448], ["O", 0.3873, 0.3937, 0.9039], ["Hf", 0.3409, 0.6074, 0.5397], ["Hf", 0.5623, 0.9201, 0.352], ["O", 0.6831, 0.0128, 0.5412], ["O", 0.8606, 0.4404, 0.5429], ["Hf", 0.7833, 0.2341, 0.5281], ["O", 0.4645, 0.6841, 0.4638], ["O", 0.7393, 0.9674, 0.3031], ["Hf", 0.7084, 0.3061, 0.8195], ["O", 0.2534, 0.3613, 0.2844], ["O", 0.2377, 0.4114, 0.4942], ["Al", 0.8159, 0.4736, 0.6146], ["O", 0.517, 0.4319, 0.6704], ["O", 0.9274, 0.1962, 0.713], ["O", 0.5363, 0.4439, 0.4505], ["O", 0.5202, 0.0241, 0.6555], ["O", 0.2009, 0.8631, 0.6442], ["O", 0.6517, 0.166, 0.88], ["O", 0.8916, 0.4075, 0.6689], ["O", 0.922, 0.3005, 0.4676], ["Hf", 0.9899, 0.8074, 0.682], ["Hf", 0.9598, 0.856, 0.4888], ["Hf", 0.0635, 0.39, 0.6521], ["O", 0.0019, 0.1533, 0.3669], ["Hf", 0.7381, 0.1896, 0.6793], ["O", 0.9644, 0.6521, 0.6226], ["Al", 0.0894, 0.8394, 0.3577], ["H", 0.8167, 0.4064, 0.2419], ["H", 0.2427, 0.3961, 0.2482], ["H", 0.6012, 0.606, 0.2354], ["H", 0.7837, 0.0384, 0.2742], ["H", 0.8636, 0.5751, 0.8777], ["H", 0.9466, 0.8099, 0.9157], ["H", 0.5592, 0.0822, 0.8824], ["H", 0.3169, 0.986, 0.8785]]}, "definitions": "The barrier for holes is the channel's valence edge less the insulator's, and that for electrons is the insulator's conduction edge less the channel's. By our own rule, the glass's valence edge passes over one filled level for every 20 anions, which in oxides usually puts it 0.2 to 0.7 eV under the highest, and with nitrogen can put it further. Its conduction edge passes over up to as many empty levels that are spread over fewer than ten atoms.", "run_times": ["r²SCAN and HSE06 on the channel in our DFT code, 2 runs (3 to 12 atoms): 8 to 30 s each on 16 vCPUs (AMD EPYC, Intel Xeon).", "melt, quench and vibrations of the glass with PET-MAD, 6 runs (114 atoms): 2,317 to 2,909 s each on 4 vCPUs (AMD EPYC).", "r²SCAN relaxation of the glass in our DFT code, 6 runs (114 atoms): 196 to 564 s each on 16 vCPUs (AMD EPYC, Intel Xeon).", "levels of the glass in our DFT code, once with HSE06 and twice with dielectric-dependent PBE0, 6 runs (114 atoms): 466 to 752 s each on 16 vCPUs (AMD EPYC).", "melt and quench of the film with PET-MAD, 16 runs (126 atoms): 945 to 2,497 s each on 4 vCPUs (AMD EPYC, Intel Xeon).", "relaxation of the sheet on the film with PET-MAD and D3, 16 runs (162 atoms): 515 to 1,182 s each on 4 vCPUs (AMD EPYC).", "r²SCAN+rVV10 relaxation of the stack in our DFT code, 16 runs (162 atoms): 81 to 171 s each on 16 vCPUs (AMD EPYC, Intel Xeon)."]}